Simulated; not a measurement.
{"property": "migration barrier of a dopant or an impurity", "host": "SiC", "host_structure": "4H", "guest": "Co", "defect": "interstitial Co", "charge": 1, "unpaired_electrons": 2, "choice_of_charge": "A rough first look in r²SCAN tried the charges +3, +2, +1 and 0. This one was taken as the lowest of those over part of the gap. It needn't be the stable one at a given Fermi level.", "definition": "The highest point of the lowest path that was found on which the guest can travel without end in at least one direction, counted from the defect's lowest form (a form is a relaxed local minimum), at a fixed charge and spin. As for diffusion in equilibrium, the path needn't pass through that form, though a guest that starts there has to get out of it first. The guest may take a host atom's site while that atom stays beside it (within 3.3 Å for the lowest form, unless the path has a lower one, and about 4.7 Å on the way, or 0.3 Å more in the larger cell). It leaves out the energy to form the defect, and any trapping at others.", "method": "Plane-wave PAW DFT in our DFT code, on the host's r²SCAN lattice, with the supercell fixed and all atoms free. Forms were relaxed from many starts and joined by climbing-image elastic bands, in r²SCAN at 420 eV, in 96 sites with one mean-value k-point. The search then went on from its low forms and hops in 400 sites with one mean-value k-point. In all it took 156 relaxations and 96 bands in r²SCAN. r²SCAN's barrier is from single points on the deciding structures, at 520 eV with 2×2×2 k-points. HSE06's adds to each of those the change from r²SCAN to HSE06 in the 96-site cell, where both relaxed the forms and the bands. HSE06 had no search of its own. The number of unpaired electrons was held, and a path on which it changes could be lower. A charged cell has a uniform background, and no correction, which would nearly cancel in a barrier. There is no zero-point, thermal, spin–orbit or added dispersion term.", "known_errors": "Against measured barriers of interstitials, r²SCAN missed 13 in covalent semiconductors, mostly silicon, by 0.11 eV on average (at worst 0.75 too low); 5 of H, Li and He in TiO₂, SnO₂ and In₂O₃ by 0.42 eV on average (at worst 1.15 too low); and 10 loosely measured ones, most in nitrides, by 0.43 eV on average (at worst 1.15 too low). HSE06 did about as well. None was of a halogen or in HfO₂, ZrO₂ or Al₂O₃, and a measured barrier can include trapping or be along a harder direction. The search can miss a lower form or path. A second one, with other random starts and twice the effort, moved 3 of 97 barriers by over 0.1 eV. VASP, on the same structures, came within 0.02 eV of 18 r²SCAN barriers of closed-shell defects in hosts with a gap, on average, and 0.11 at worst.", "migration_barrier_eV": {"r2SCAN": 1.98, "HSE06": 2.21}, "r2SCAN_barrier_is_for_travel": "within the (0 0 1) plane", "directions": {"about": "These are r²SCAN's as relaxed, and those by extent count from form A. Directions and planes are in the conventional cell, and stand for their equivalents, which together may span more dimensions than one path does. All but the lowest had a lighter search, and so are upper bounds.", "r2SCAN_barriers_by_extent_of_travel_eV": {"within the (0 0 1) plane": 1.97, "in all three dimensions": 2.52}}, "path": {"about": "Structures and energies here are r²SCAN's as relaxed, before the final single points, and energies count from form A. A letter stands for all of a form's copies by symmetry, and a hop may be taken either way. Up to five of the lowest forms are listed, with those on the path. Other atoms than those named may lie well off their sites.", "forms": {"A": {"r2SCAN_energy_eV": 0.0, "is": "Co between the sites. Nearest to the guest are 6 C at 2.12 to 2.30 Å, 3 Si at 2.12 Å and at least 3 Si at 2.52 Å."}, "B": {"r2SCAN_energy_eV": 0.29, "is": "Co between the sites. Nearest to the guest are 1 C at 1.81 Å, 3 C at 2.02 to 2.04 Å and 3 Si at 2.22 to 2.24 Å."}, "C": {"r2SCAN_energy_eV": 0.45, "is": "Co between the sites. Nearest to the guest are 4 Si at 2.08 Å and 6 C at 2.20 Å."}, "D": {"r2SCAN_energy_eV": 1.25, "is": "Co between the sites. Nearest to the guest are 1 C at 1.73 Å, 4 Si at 2.02 to 2.12 Å and 3 C at 2.11 Å."}}, "hops": [{"hop": 1, "between": ["A", "D"], "largest_moves": "Co by 1.8 Å", "r2SCAN_energies_along_it_eV": [0.0, 0.49, 1.34, 1.97, 1.72, 1.25], "is_the_highest": true, "its_moments_or_occupations_change_on_the_way": true}], "a_sequence_of_hops_that_repeats": [1, 1], "at_the_highest_saddle": "Nearest to the guest are 3 C at 1.85 to 1.98 Å and 3 Si at 1.99 to 2.15 Å."}, "r2SCAN_as_relaxed_by_sites_in_the_supercell_eV": {"96": 2.02, "400": 1.98, "96, for the larger cell's form and saddle": 2.01}, "structures": {"about": "The cells are the host's r²SCAN ones. The atoms are those within 4.5 Å of the guest, in Å from it, as r²SCAN relaxed them. The saddle needn't lie beside the lowest form.", "space_group": "P6_3mc (186)", "conventional_cell_ang": [[3.078, 0.0, 0.0], [-1.539, 2.665, 0.0], [0.0, 0.0, 10.077]], "supercell_ang": [[15.388, 0.0, 0.0], [-7.694, 13.326, 0.0], [0.0, 0.0, 20.153]], "lowest_form": ["Co 0.00 0.00 0.00", "C -1.57 0.91 1.10", "C 1.57 0.91 1.10", "C 0.00 -1.81 1.10", "Si 1.67 0.97 -0.88", "Si -1.67 0.97 -0.88", "Si 0.00 -1.93 -0.88", "C -1.55 -0.89 -1.44", "C 0.00 1.79 -1.44", "C 1.55 -0.89 -1.44", "Si -1.58 -0.91 1.74", "Si 0.00 1.82 1.74", "Si 1.58 -0.91 1.74", "Si -3.09 -1.78 -0.81", "Si 0.00 3.57 -0.81", "Si 3.09 -1.78 -0.81", "C -3.09 -1.78 1.08", "C 0.00 3.57 1.08", "C 3.09 -1.78 1.08", "Si 0.00 1.78 -3.35", "Si -1.54 -0.89 -3.35", "Si 1.54 -0.89 -3.35", "C 3.15 1.82 -1.49", "C -3.15 1.82 -1.49", "C 0.00 -3.64 -1.49", "C 0.00 0.00 -3.96", "Si 3.10 1.79 1.71", "Si -3.10 1.79 1.71", "Si 0.00 -3.58 1.71", "C 0.00 1.78 3.61", "C -1.54 -0.89 3.61", "C 1.54 -0.89 3.61", "Si 0.00 0.00 4.23"], "highest_saddle": ["Co 0.00 0.00 0.00", "C 1.66 0.31 0.77", "C -0.05 -0.67 -1.79", "C -1.77 0.22 0.87", "Si -0.34 -0.90 1.74", "Si 1.66 0.30 -1.27", "Si -1.79 0.28 -1.15", "C -0.13 -2.51 0.86", "Si -0.10 -2.46 -1.09", "Si 1.48 2.03 1.44", "C -0.10 2.85 0.80", "Si -1.67 2.00 1.47", "Si -0.10 2.87 -1.10", "C 1.48 2.06 -1.78", "C -1.67 2.03 -1.74", "Si 3.03 -0.69 1.45", "C -0.13 -0.70 3.49", "C 3.08 -0.70 -1.77", "Si -3.25 -0.70 1.46", "Si -0.10 -0.66 -3.65", "C -3.22 -0.69 -1.74", "Si 1.45 -3.36 1.46", "C 2.98 -2.46 0.81", "C 1.44 -3.33 -1.70", "Si 2.99 -2.46 -1.08", "Si -1.69 -3.39 1.46", "C -1.64 -3.33 -1.71", "C -3.20 -2.47 0.82", "C 1.43 1.98 3.33", "Si -0.11 1.12 3.99", "Si -3.19 -2.46 -1.08", "C -1.65 1.99 3.35", "C 3.00 2.91 0.81", "Si 3.01 2.92 -1.09", "C -3.19 2.89 0.82", "C -0.10 1.12 -4.24", "Si 1.45 2.02 -3.65", "Si -3.20 2.91 -1.08", "Si -1.65 2.01 -3.63"]}, "warnings_in_any_run_including_those_set_aside": {"cutoff_below_recommended": "The cutoff of 420 eV is below the recommended 500 eV.", "changed_orbitals": "An atom's p, d or f electrons moved to other orbitals or atoms between two SCF runs.", "lost_moment": "An atom or the cell lost its initial magnetic moment.", "changed_spin": "The magnetic moment of an atom or the cell changed by 0.2 Bohr magnetons between two SCF runs.", "neb_electronic_states": "The barrier may be based on energies from two different electronic states.", "neb_end_point": "The first end point has a residual force of 0.0527 eV/Å, so the barrier from this end point is underestimated.", "barrier_in_doubt": "The barrier may be inaccurate."}, "run_times": ["a first look at one charge, with several r²SCAN relaxations side by side, in our DFT code (97 atoms): 245 s on 16 vCPUs (AMD EPYC).", "a stretch of the search, which is many r²SCAN relaxations and elastic bands, in our DFT code, 3 runs (97 atoms): 2,450 to 6,707 s each on 16 vCPUs (AMD EPYC).", "a stretch of the search, which is many r²SCAN relaxations and elastic bands, in our DFT code, 4 runs (97 to 401 atoms): 1,209 to 6,285 s each on 32 vCPUs (AMD EPYC).", "r²SCAN single point, in our DFT code, 4 runs (97 atoms): 12 to 16 s each on 16 vCPUs (AMD EPYC).", "r²SCAN single point, at the higher cutoff and on the finer mesh, in our DFT code, 2 runs (401 atoms): 616 to 761 s each on 16 vCPUs (AMD EPYC).", "relaxations in r²SCAN and then in HSE06, in our DFT code (97 atoms): 135 s on 16 vCPUs (AMD EPYC).", "elastic bands in r²SCAN and then in HSE06, with their ends' relaxations, in our DFT code (97 atoms): 1,043 s on 16 vCPUs (AMD EPYC).", "HSE06 single point, in our DFT code (97 atoms): 99 s on 16 vCPUs (AMD EPYC)."]}